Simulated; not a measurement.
{"formula": "RhPt2Ge3", "space_group": "R-3c", "property": "plasma frequency and Fermi velocity", "method": {"name": "r²SCAN", "program": "The DFT code and BoltzTraP2 26.3.1", "known_error": "In our tests on 28 metals, its plasma frequencies missed the measured ones by 13% in the median and were mostly too high, most of all in the magnets Fe and FeSn, at 1.7 and 2.6 times the measured."}, "notes": ["BoltzTraP2 interpolated the bands from 2045 irreducible k-points. The sums over the Fermi surface are at 300 K, without spin–orbit coupling. The plasma frequency is Drude's, unscreened. All electrons are taken to have one mean free path λ, which isn't calculated. Correlations that make electrons heavier are left out."], "structure": {"cell": {"a": 6.536, "c": 16.231}, "sites": [["Rh", "6b", 0, 0, 0], ["Pt", "12c", 0, 0, 0.1672], ["Ge", "18e", 0.3399, 0, 0.25]], "relaxed_in": "r²SCAN", "starting_structure": "a calculated one from the Alexandria database"}, "values": {"plasma_frequency_eV": 6.59, "rms_fermi_velocity_1e5_m_per_s": 8.45, "resistivity_times_mean_free_path_1e-16_ohm_m2": 10.1, "lowest_plasma_frequency_eV": 5.54, "highest_plasma_frequency_eV": 7.06, "resistivity_times_mean_free_path_along_best_axis_1e-16_ohm_m2": 8.87, "resistivity_times_mean_free_path_along_worst_axis_1e-16_ohm_m2": 14.0}, "ground_state": {"method": "r²SCAN", "program": "dft", "energy_above_hull_meV_per_atom": 77, "magnetic_order": "none"}, "notes_on_the_results": {"notes": ["The plasma frequency is 7.06 eV in the ab plane and 5.54 along c, with a root mean square of 6.59. On their own k-mesh, these sums have 0.39 states per eV and atom at the Fermi level.", "The resistivity times λ is 8.87 × 10⁻¹⁶ Ω m² in the ab plane and 14.0 along c, with a harmonic mean of 10.1."]}, "run_times": {"this_property": ["r²SCAN single point with band energies (12 atoms, 6×6×6 k-mesh, bands at 44 k-points): 32 s on 4 vCPUs (Intel Xeon).", "r²SCAN single point with band energies, 9 runs (12 atoms, 6×6×6 k-mesh): from 10 s (bands at 288 k-points) to 60 s (bands at 1,022 k-points) on 16 vCPUs, summing to 4.3 min.", "BoltzTraP2, band interpolation and Boltzmann transport, 5 runs (12 atoms): from 6 s (6 bands, 44 irreducible k-points) to 38 s (8 bands, 2,045 irreducible k-points) on 4 vCPUs (AMD EPYC), summing to 72 s.", "Together these used 75 vCPU-minutes."]}}